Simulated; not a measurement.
{"kind": "a ferroelectric domain wall in a random alloy", "material": "PbTi₀.₆₆₇Hf₀.₃₃₃O₃", "phase": "the tetragonal perovskite (P4mm), whose non-polar parent is cubic", "condition": "on its own relaxed lattice", "wall": "180° wall on (100), as it was built. ", "method": "Plane-wave PAW DFT at 0 K, with no applied field and no zero-point energy, in the DFT code, whose builds are named with the runs below. The main method is r²SCAN+rVV10, on whose forces the structures were relaxed. The periodic cell has 180 sites and two walls, and is 36 Å long. It holds one random arrangement (number 1), with the guests spread evenly over the planes, and its lattice is the single domain's, relaxed in the host's shape. The wall's energy is the mean of four walls, from two cells in which the domains have changed places, so that the alloy's local preference for either domain cancels. One wall was then put at four places, 4.0 Å apart, which climbing elastic bands join, with the wall held flat, so that all the rows of atoms in one plane reverse together. A wall that moves row by row meets lower barriers. The learned potential PET-MAD proposed starts and steps. It relaxed 6 shaken copies of each single domain, 11 of each place of the wall and several starting paths for each band, and DFT tried the lowest. A copy of a single domain in which a row had reversed wasn't counted, though in a rich alloy one can be lower. The values in r²SCAN, PBEsol, LDA and HSE06 are single points on the main method's structures, which tend to agree better than separate relaxations would. In one test such points' barriers in the LDA and HSE06 changed by 15 mJ/m² with the cell's length, or about a fifth of a typical 180° wall's. The DFT code's energies are on a shifted 3×3×1 k-mesh, where the relaxations and the images of the bands had 2×2×1, at a cutoff of 540 eV (510 in HSE06). Its search for lower electronic states was on for each of those points, which were closed shells, without spin.", "numerical_checks": "One arrangement in a small cell is only a sample. Along one series of AlScN the wall's energy strayed from a smooth trend by up to about 20%. Barriers hold only for the cell that is named, since in AlN eight lone defects' effects on one changed by 100% of their mean size, on average, in a cell of twice the area.", "series": ["The 180° wall on (100), in PbTiO₃ alloyed with Hf, in arrangement 1, changing the share of its Ti that is replaced", "The 180° wall on (100), in PbTiO₃ with about 33% of its Ti replaced, in arrangement 1, changing the guests"], "lab_check": "No measured barrier or binding energy was found, nor any directly measured wall energy, so those are unchecked. The check on walls' widths was missed. In the main method PbTiO₃'s 90° wall has a width 2ξ of 3.5 Å, against 10 to 15 Å imaged at room temperature (65 to 77% less), and its energy of 70 mJ/m² is 40% above an estimate from those images (both as quoted in arXiv:cond-mat/0109257). Its 180° wall on SrTiO₃'s lattice goes from −90% to +90% in 1.4 cells, against 2 to 3 (arXiv:2209.01912). BaTiO₃'s 90° wall couldn't be compared, since its unstrained tetragonal phase is unstable at 0 K. PbTiO₃'s c/a is 1.086 in the main method and 1.167 in plain r²SCAN, against 1.064 at room temperature (2 and 10% more; doi:10.1107/S2052520616005114). Fe paired with an oxygen vacancy pins walls more than Nb does, as the hardening of PZT suggests (PMC5458888).", "doubts": ["Some of these results are doubtful; see the notes after them."], "frame": "The wall lies in the xy plane, with the domain A above it and B below, and a step moves it upwards, so that B grows. From the non-polar parent, A's cations are shifted against its anions towards +x, and B's towards −x, and at a 90° wall both towards +z as well. A row is a line of atoms along x.", "steps": [{"band": 1, "cations_in_the_rows_that_reverse": {"Pb": 10, "Ti": 5, "Hf": 3}}, {"band": 2, "cations_in_the_rows_that_reverse": {"Pb": 8, "Ti": 3, "Hf": 1}}], "in_r²SCAN+rVV10": {"lattice_Å": {"a": 3.963, "c": 4.15}, "shift_between_the_domains_as_a_share_of_the_pure_host's": 0.863, "wall's_area_in_the_cell_Å2": 65.8, "pure_host's_wall_energy_mJ_per_m2": 222, "bonds_and_charges": {"about": "An ion's neighbours are the counter-ions within 1.27 times the mean of its three shortest bonds.", "in_a_single_domain": {"Pb": {"ions_by_number_of_neighbours": {"8": 20, "9": 3, "10": 1, "11": 1, "12": 11}, "shortest_mean_longest_bond_Å": [2.464, 2.758, 3.214], "least_and_most_Bader_charge": [1.39, 1.43]}, "O": {"least_and_most_Bader_charge": [-1.36, -1.18]}, "Ti": {"ions_by_number_of_neighbours": {"5": 4, "6": 20}, "shortest_mean_longest_bond_Å": [1.756, 1.991, 2.393], "least_and_most_Bader_charge": [2.3, 2.34]}, "Hf": {"ions_by_number_of_neighbours": {"6": 12}, "shortest_mean_longest_bond_Å": [1.955, 2.083, 2.35], "least_and_most_Bader_charge": [2.66, 2.69]}}, "within_2.9_Å_of_the_walls": {"Pb": {"ions_by_number_of_neighbours": {"8": 2, "10": 1, "11": 3, "12": 2}, "shortest_mean_longest_bond_Å": [2.453, 2.808, 3.203], "least_and_most_Bader_charge": [1.39, 1.43]}, "O": {"least_and_most_Bader_charge": [-1.35, -1.19]}, "Ti": {"ions_by_number_of_neighbours": {"5": 1, "6": 9}, "shortest_mean_longest_bond_Å": [1.77, 1.992, 2.356], "least_and_most_Bader_charge": [2.3, 2.35]}, "Hf": {"ions_by_number_of_neighbours": {"6": 6}, "shortest_mean_longest_bond_Å": [1.967, 2.08, 2.313], "least_and_most_Bader_charge": [2.67, 2.68]}}}}, "gap_on_the_k-mesh,_which_misses_Γ,_in_a_single_domain_and_with_the_walls_eV": {"r²SCAN+rVV10": [2.67, 2.78], "HSE06": [3.59, 3.7]}, "structure_in_r²SCAN+rVV10": {"about": "The atoms within 2.9 Å of the plane where the domains were joined, in Å.", "cell": [[8.301, 0.0, 0.0], [0.0, 7.926, 0.0], [-0.009, 0.04, 35.701]], "atoms": ["Ti 1.853 5.956 -1.989", "O 0.084 5.935 -2.038", "O 2.247 -0.066 -2.030", "Hf 1.925 1.991 -2.037", "O -0.042 1.956 -2.004", "O 2.229 4.029 -2.003", "Ti 6.040 5.973 -2.016", "O 4.268 5.920 -1.976", "O 6.294 -0.014 -2.038", "Ti 6.042 2.007 -1.994", "O 4.237 1.976 -2.073", "O 6.320 3.950 -2.070", "Pb -0.405 0.142 -0.019", "O 2.179 5.949 -0.023", "Pb -0.414 3.945 -0.073", "O 2.251 1.929 -0.032", "Pb 3.822 -0.026 0.000", "O 6.347 5.875 -0.114", "Pb 3.823 4.129 0.011", "O 6.288 1.997 -0.082", "Ti 1.896 5.999 1.947", "O 0.040 5.975 1.989", "O 2.200 -0.073 1.969", "Hf 1.972 2.024 1.984", "O -0.038 1.858 1.963", "O 2.074 4.035 1.961", "Hf 6.147 5.971 1.977", "O 4.114 5.851 1.983", "O 6.204 0.058 1.803", "Ti 6.053 2.021 1.992", "O 4.195 1.986 2.028", "O 6.317 3.887 1.885"]}, "notes_on_the_results": {"doubts": ["As those two cells relaxed, 4 of their 72 rows moved by over a third of a reversal, so the walls aren't all flat.", "Band 2 didn't fully converge, and the largest force at its top is 0.10 eV/Å.", "From 1 of its four places the wall slid to another, or rows away from it reversed, so no mean barrier is given."]}, "run_times": ["r²SCAN+rVV10 relaxation of the unit cell, with starts or steps proposed by the learned potential PET-MAD, and its Berry phases (5 atoms): 31 s on 8 vCPUs (AMD EPYC).", "r²SCAN+rVV10 relaxations and elastic bands of a clean wall in the DFT code, with starts or steps proposed by the learned potential PET-MAD (45 atoms): 1,004 s on 8 vCPUs (AMD EPYC).", "r²SCAN+rVV10 single points, with a search for lower electronic states (45 atoms): 272 s on 8 vCPUs (AMD EPYC).", "r²SCAN+rVV10 relaxations of the alloy's two single domains, in the DFT code, with starts or steps proposed by the learned potential PET-MAD (180 atoms): 598 s on 16 vCPUs (AMD EPYC).", "r²SCAN+rVV10 relaxations of the alloy with the wall at one place, in the DFT code, with starts or steps proposed by the learned potential PET-MAD, 5 runs (180 atoms): 496 to 1,810 s each on 16 vCPUs (AMD EPYC, Intel Xeon).", "r²SCAN+rVV10 elastic bands of one step of the wall, in the DFT code, with starts or steps proposed by the learned potential PET-MAD, 2 runs (180 atoms): 2,127 to 4,497 s each on 16 vCPUs (AMD EPYC).", "r²SCAN+rVV10 elastic band in the DFT code, repeated with more images, with starts or steps proposed by the learned potential PET-MAD, 2 runs (180 atoms): 2,343 to 4,479 s each on 16 vCPUs (AMD EPYC, Intel Xeon).", "r²SCAN+rVV10 single points, with a search for lower electronic states (180 atoms): 3,531 s on 16 vCPUs (Intel Xeon 6975P-C).", "r²SCAN single points, with a search for lower electronic states (180 atoms): 3,206 s on 16 vCPUs (Intel Xeon 6975P-C).", "PBEsol single points, with a search for lower electronic states (180 atoms): 1,124 s on 16 vCPUs (AMD EPYC 9755).", "LDA single points, with a search for lower electronic states (180 atoms): 1,067 s on 16 vCPUs (Intel Xeon 6975P-C).", "HSE06 single points, with a search for lower electronic states (180 atoms): 265 s on one H100."]}